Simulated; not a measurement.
{"title": "First ligand exchange, on Si₀.₅Ge₀.₅(100), with OH on each dimer's Si and H on its Ge, on alternate sides of the row: TiCl₄ binds at O–H and loses Cl as HCl", "sort": "first ligand exchange", "process": "Steps of this sort occur in a precursor's half-cycle of atomic layer deposition. These molecules and this surface are one of many combinations that were calculated for comparison, and need not be a working process.", "equation": "O–H* + TiCl₄ → O–TiCl₃* + HCl", "notation": "A star marks what is bound to the surface.", "surface": "Si₀.₅Ge₀.₅(100), with OH on each dimer's Si and H on its Ge, on alternate sides of the row", "molecules": ["TiCl₄, titanium tetrachloride", "HCl, hydrogen chloride"], "series": [{"series": "on several surfaces: TiCl₄ binds at X–H and loses Cl as HCl", "what_changes": "the surface", "here": "Si₀.₅Ge₀.₅(100), with OH on each dimer's Si and H on its Ge, on alternate sides of the row"}, {"series": "on Si₀.₅Ge₀.₅(100), with OH on each dimer's Si and H on its Ge, on alternate sides of the row: MCl₄ binds at O–H and loses Cl as HCl", "what_changes": "the central atom M", "here": "Ti"}, {"series": "on Si₀.₅Ge₀.₅(100), with OH on each dimer's Si and H on its Ge, on alternate sides of the row: TiL₄ binds at O–H and loses L as HL", "what_changes": "the ligand L", "here": "Cl"}], "method": {"slab": "The slab was cut from the bulk crystal, with 7 atomic layers and an H-capped back. The lowest 2 layers and their H are held. The best arrangements from annealing with the learned potential PET-MAD-S were at most 0.01 eV lower in DFT. The cell has r²SCAN+rVV10's own lattice constants. The alloy is one random arrangement, with each layer half Ge and every dimer Si–Ge, whereas Ge gathers at a real face. For this record DFT relaxed all but the 32 held atoms of the slab's 84 (Ge₂₈Si₂₈H₂₄O₄), in a periodic cell of 11.07 by 11.07 Å at 90° (1.22 nm²) that is 27.5 Å high.", "dft": "Plane-wave PAW DFT in our DFT code, with a cutoff of 540 eV (around which the plane waves fade out), a 2×2 mesh of k-points shifted from Γ by 0.5 and 0.5 of a step, Gaussian smearing of 0.01 eV and a dipole correction. Each gas is one molecule in a box, at the same cutoff. Structures were converged on r²SCAN+rVV10's own forces, to 0.03 eV/Å unless a doubt says otherwise, by our optimiser, in which a learned potential only chooses the next point. Each energy is then a single point with a search for lower electronic states, magnetic ones included. The values in HSE06-D3(BJ), rev-vdW-DF2 and RPBE are such single points on r²SCAN+rVV10's structures, and not those methods' own minima or saddles. RPBE has no dispersion term, so can put a state that dispersion binds, as it does a large adsorbed molecule, far too high.", "search": "Paths were searched with the potential PET-MAD (PET-MAD-S 1.6, learned from r²SCAN without spin), with D3(BJ) added. From 2 choices of reacting atoms it relaxed 240 poses with the bonds half made, tried to climb from 26 of them to saddles, and drove the bonds from 20 other starts, and found 45 paths, repeats included. A second learned potential made 141 further searches for saddles and relaxed 200 poses of the adsorbed gas. 7 of the lowest paths were then tried in DFT. The record gives one that runs downhill from the gas if there is one, and otherwise the lowest, preferring those without side reactions. Each saddle has a negative curvature in DFT, and was followed down on both sides. A lower path, or another reaction altogether, may exist. Any barrier between the gas and the path's start wasn't searched for in DFT.", "clusters": "A value “on a cluster” is the slab's in HSE06-D3(BJ), plus the named method's less HSE06-D3(BJ)'s on H4Cl4OSiTi, which is cut from each structure around the reacting atoms, with H on its 3 cut bonds. A gas is its own cluster. Those runs are our DFT code's, all-electron and scalar-relativistic, with the functionals in x2c-TZVPPall with added diffuse functions, and with no counterpoise correction. CCSD(T) is on restricted Hartree–Fock orbitals, with a frozen core and frozen natural orbitals, in x2c-TZVPPall, and MP2 adds the step to x2c-QZVPPall with diffuse functions, without extrapolating. Whatever the cluster leaves out, such as most of a molecule's binding by dispersion, stays the hybrid's. As a test of the cut, the change from r²SCAN+rVV10 to HSE06-D3(BJ) in the barrier differs by 0.00 eV between cluster and slab, or 0% of that value.", "zero_point_terms": "They are harmonic, from the vibrations of 8 atoms at and around the reacting bonds, with all the others held. Each is for r²SCAN+rVV10's own states, and needn't suit a method whose value is between others.", "warnings": "The optimiser's points go through the program's interface for dynamics, which can warn of a trajectory's energy whenever the search jumps to an unrelated structure. A real change of electronic state at a given structure shows against its single point, and is then listed as a doubt."}, "known_errors": ["This sort of step missed our check against measurements. Against 4 measured apparent activation energies, of silanes with silica's OH and of water with Al–CH₃, with zero-point terms added, r²SCAN+rVV10 was off by 0.27 eV on average (31% of their mean size), and too low in 2. On the same structures the error was 0.26 eV (30%) in HSE06-D3(BJ), 0.28 eV (33%) in rev-vdW-DF2, 0.48 eV (56%) in RPBE. Of 5 differences over 0.3 eV between those cases, r²SCAN+rVV10 had the right sign in 3, and was off by 0.45 eV (55%) on average. One reference was measured in supercritical CO₂, and one is our slope through two measured rates. No barrier of a metal precursor, or on a nitride, was checked. As a rough test of energies, one molecule's ligand exchanges in r²SCAN+rVV10 released this share of a whole cycle's measured heat, which includes the film's condensation: 72% for Al₂O₃.", "In 97 random steps of this kind, searched with one potential, a second search with twice the tries found a path more than 0.1 eV lower, or one with no barrier, in 16, where barriers averaged 0.9 eV. Three slower ones hadn't ended, and neither search can find a mechanism that wasn't among its routes.", "On our structures, mostly of non-metals, VASP's single points repeated 133 of r²SCAN+rVV10's barriers to 0.008 eV on average (1% of their mean size), and 159 reaction energies to 0.012 eV (1%). A finer k-mesh moved such values by under 0.01 eV on average (under 1%), and by 0.17 eV at most.", "Energies are electronic ones, extrapolated to no smearing, with no zero-point, thermal or entropy terms and no spin–orbit coupling. They hold for this slab and coverage, and the slab's size wasn't varied for this case."], "reacting_bonds": {"site_and_mechanism": "at an OH bonded to one Si, with that group's own hydrogen", "bonds_to_form": ["H80–Cl87", "Ti85–O79"], "bonds_to_break": ["O79–H80"], "bonds_free_to_break_or_stay": ["Ti85–Cl87"]}, "outcome": "One saddle was found on the path.", "values": [{"quantity": "barrier", "definition": "The energy of the saddle less that of the adsorbed complex. The path itself starts 0.04 eV above the latter, and no barrier between those two was calculated.", "eV": {"r²SCAN+rVV10": 0.58, "CCSD(T) on a cluster": 0.69, "HSE06-D3(BJ)": 0.6, "rev-vdW-DF2": 0.5, "RPBE": 0.45, "ωB97M-V on a cluster": 0.71}, "agreement": "The slab's 3 methods with dispersion span 0.10 eV, or 17% of r²SCAN+rVV10's value.", "zero_point_term_to_add_eV": {"r²SCAN+rVV10": -0.15}}, {"quantity": "saddle's energy from the gas", "definition": "The energy of the saddle less that of the reactants apart. It's negative where the saddle lies below the gas's level.", "eV": {"r²SCAN+rVV10": -0.28, "CCSD(T) on a cluster": -0.32, "HSE06-D3(BJ)": -0.39, "rev-vdW-DF2": -0.23, "RPBE": 0.79, "ωB97M-V on a cluster": -0.31}, "agreement": "The slab's 3 methods with dispersion agree on the sign, and span 0.16 eV, or 57% of r²SCAN+rVV10's value. RPBE, without dispersion, has the opposite sign to r²SCAN+rVV10.", "zero_point_term_to_add_eV": {"r²SCAN+rVV10": -0.12}}, {"quantity": "reverse barrier", "definition": "The energy of the saddle less that of the path's end.", "eV": {"r²SCAN+rVV10": 0.36, "CCSD(T) on a cluster": 0.56, "HSE06-D3(BJ)": 0.44, "rev-vdW-DF2": 0.36, "RPBE": 0.41, "ωB97M-V on a cluster": 0.58}, "agreement": "The slab's 3 methods with dispersion span 0.08 eV, or 22% of r²SCAN+rVV10's value.", "zero_point_term_to_add_eV": {"r²SCAN+rVV10": -0.06}}, {"quantity": "largest rise", "definition": "Each method's own largest rise from one state to a later one, between the reactants and the products, among the states that it calculated. In r²SCAN+rVV10 it's from the adsorbed complex to the saddle.", "eV": {"r²SCAN+rVV10": 0.58, "CCSD(T) on a cluster": 0.69, "HSE06-D3(BJ)": 0.6, "rev-vdW-DF2": 0.5, "RPBE": 0.79, "ωB97M-V on a cluster": 0.71}, "agreement": "The slab's 3 methods with dispersion span 0.10 eV, or 17% of r²SCAN+rVV10's value.", "zero_point_term_to_add_eV": {"r²SCAN+rVV10": -0.15}}, {"quantity": "adsorption energy", "definition": "The energy of the adsorbed complex less that of the reactants apart. It's negative where the gas binds, before it reacts. Only places near the reacting sites were searched.", "eV": {"r²SCAN+rVV10": -0.86, "CCSD(T) on a cluster": -1.01, "HSE06-D3(BJ)": -0.99, "rev-vdW-DF2": -0.73, "RPBE": 0.34, "ωB97M-V on a cluster": -1.02}, "agreement": "The slab's 3 methods with dispersion agree on the sign, and span 0.26 eV, or 30% of r²SCAN+rVV10's value. RPBE, without dispersion, has the opposite sign to r²SCAN+rVV10.", "zero_point_term_to_add_eV": {"r²SCAN+rVV10": 0.03}}, {"quantity": "reaction energy", "definition": "The energy of the products apart less that of the reactants apart. It's negative where the step releases energy. The surface after was relaxed from this path's end, and may not be in its lowest form.", "eV": {"r²SCAN+rVV10": -0.43, "CCSD(T) on a cluster": -0.68, "HSE06-D3(BJ)": -0.61, "rev-vdW-DF2": -0.42, "RPBE": 0.0, "ωB97M-V on a cluster": -0.67}, "agreement": "The slab's 3 methods with dispersion agree on the sign, and span 0.19 eV, or 44% of r²SCAN+rVV10's value.", "zero_point_term_to_add_eV": {"r²SCAN+rVV10": -0.11}}, {"quantity": "reaction energy to the lowest product found", "definition": "The same equation's energy, to the lowest product of a separate search over sites and conformers, which a learned potential proposed and DFT relaxed. No path to that product was calculated. This case's series take this value. Its route or site, before it relaxed: at an OH bonded to one Si, with that group's own hydrogen. In it O79 is bonded to Si53 and Ti85; Ti85 is bonded to O79, Cl87, Cl89 and Cl88.", "eV": {"r²SCAN+rVV10": -0.48, "HSE06-D3(BJ)": -0.67, "rev-vdW-DF2": -0.48, "RPBE": -0.04}, "agreement": "The slab's 3 methods with dispersion agree on the sign, and span 0.19 eV, or 40% of r²SCAN+rVV10's value. RPBE, without dispersion, has the same sign as r²SCAN+rVV10."}, {"quantity": "reaction energy before anything leaves", "definition": "The energy of the path's end less that of the reactants apart.", "eV": {"r²SCAN+rVV10": -0.64, "CCSD(T) on a cluster": -0.88, "HSE06-D3(BJ)": -0.83, "rev-vdW-DF2": -0.59, "RPBE": 0.39, "ωB97M-V on a cluster": -0.89}, "agreement": "The slab's 3 methods with dispersion agree on the sign, and span 0.24 eV, or 38% of r²SCAN+rVV10's value. RPBE, without dispersion, has the opposite sign to r²SCAN+rVV10.", "zero_point_term_to_add_eV": {"r²SCAN+rVV10": -0.06}}, {"quantity": "desorption energy of what leaves", "definition": "The energy of the products apart less that of the path's end. It includes the surface's relaxation afterwards, and no barrier to it was searched for.", "eV": {"r²SCAN+rVV10": 0.22, "CCSD(T) on a cluster": 0.2, "HSE06-D3(BJ)": 0.21, "rev-vdW-DF2": 0.16, "RPBE": -0.39, "ωB97M-V on a cluster": 0.22}, "agreement": "The slab's 3 methods with dispersion agree on the sign, and span 0.06 eV, or 27% of r²SCAN+rVV10's value. RPBE, without dispersion, has the opposite sign to r²SCAN+rVV10.", "zero_point_term_to_add_eV": {"r²SCAN+rVV10": -0.05}}], "rate_constants": {"about": "log₁₀ of rates in s⁻¹ over one saddle at one site, by harmonic transition-state theory. Each takes its method's energies, and r²SCAN+rVV10's quantum vibrations of the atoms that the zero-point terms cover, with those under 50 cm⁻¹ raised to that. The spread is that of the methods with dispersion. It isn't the whole error, since tunnelling, other paths, anharmonic motion and the other atoms' entropy are left out. None is given where a barrier is too low for the theory, or from a molecule that the method binds by under 3kT. They haven't been checked against measurements, and aren't rates of growth or etching.", "tables": [{"of": "From the gas over the saddle. It's for a free site and an ideal gas at 1 Torr, and holds while adsorbed molecules mostly desorb again. None is given where they would mostly fill the site.", "rates": [{"celsius": 200, "log10_per_second": {"r²SCAN+rVV10": null, "CCSD(T) on a cluster": null, "HSE06-D3(BJ)": null, "rev-vdW-DF2": 4.3, "RPBE": -6.6, "ωB97M-V on a cluster": null}}, {"celsius": 300, "log10_per_second": {"r²SCAN+rVV10": 4.2, "CCSD(T) on a cluster": null, "HSE06-D3(BJ)": null, "rev-vdW-DF2": 3.7, "RPBE": -5.3, "ωB97M-V on a cluster": 4.5}}, {"celsius": 400, "log10_per_second": {"r²SCAN+rVV10": 3.8, "CCSD(T) on a cluster": 4.1, "HSE06-D3(BJ)": null, "rev-vdW-DF2": 3.4, "RPBE": -4.3, "ωB97M-V on a cluster": 4.0}}]}, {"of": "From the adsorbed complex over the saddle. The molecule can desorb instead, so this doesn't rank gases by how readily they react.", "rates": [{"celsius": 100, "log10_per_second": {"r²SCAN+rVV10": 7.1, "CCSD(T) on a cluster": 5.6, "HSE06-D3(BJ)": 6.8, "rev-vdW-DF2": 8.2, "RPBE": null, "ωB97M-V on a cluster": 5.4}, "spread_in_decades": 2.8}, {"celsius": 200, "log10_per_second": {"r²SCAN+rVV10": 8.4, "CCSD(T) on a cluster": 7.2, "HSE06-D3(BJ)": 8.1, "rev-vdW-DF2": 9.2, "RPBE": null, "ωB97M-V on a cluster": 7.0}, "spread_in_decades": 2.2}, {"celsius": 300, "log10_per_second": {"r²SCAN+rVV10": 9.2, "CCSD(T) on a cluster": 8.2, "HSE06-D3(BJ)": 9.0, "rev-vdW-DF2": 9.9, "RPBE": null, "ωB97M-V on a cluster": 8.1}, "spread_in_decades": 1.8}, {"celsius": 400, "log10_per_second": {"r²SCAN+rVV10": 9.8, "CCSD(T) on a cluster": 8.9, "HSE06-D3(BJ)": 9.6, "rev-vdW-DF2": 10.3, "RPBE": null, "ωB97M-V on a cluster": 8.8}, "spread_in_decades": 1.5}]}, {"of": "Backwards from the path's end over the saddle. The molecule can desorb instead, so this doesn't rank gases by how readily they react.", "rates": [{"celsius": 100, "log10_per_second": {"r²SCAN+rVV10": 8.0, "CCSD(T) on a cluster": 5.4, "HSE06-D3(BJ)": 7.0, "rev-vdW-DF2": 8.1, "RPBE": null, "ωB97M-V on a cluster": 5.1}, "spread_in_decades": 3.0}, {"celsius": 200, "log10_per_second": {"r²SCAN+rVV10": 8.9, "CCSD(T) on a cluster": 6.8, "HSE06-D3(BJ)": 8.1, "rev-vdW-DF2": null, "RPBE": null, "ωB97M-V on a cluster": 6.6}}, {"celsius": 300, "log10_per_second": {"r²SCAN+rVV10": 9.4, "CCSD(T) on a cluster": 7.7, "HSE06-D3(BJ)": 8.8, "rev-vdW-DF2": null, "RPBE": null, "ωB97M-V on a cluster": 7.5}}]}]}, "states": {"about": "All of these are r²SCAN+rVV10's, unless a key names another method. An atom's number is its place in the cell, and a bonded neighbour is any atom within about 1.3 times the sum of the covalent radii, which at a saddle can be a mere contact. Energies count from the surface before the step, with any arriving gas far away. An imaginary wavenumber is from DFT's curvature along a direction that the optimiser's model gave, so its size is a lower limit. Stiff vibrations are the harmonic ones above 1300 cm⁻¹, of the atoms around the reacting bonds alone. Bader's charges are left out where their basins were doubtful, and on a slab with covalent bonds between like atoms, where their signs can mislead. Löwdin's are on another scale, and are too positive by the electrons that their orbitals miss, as their mean shows. A slab's gap and edges are those of the whole thin slab at its k-points, surface states and underside included, so they aren't the material's own. Those points omit Γ, so they can overstate even the slab's gap, and serve only to compare states. Where a molecule has no bound empty level, its LUMO is a state of its box. The dipole is the whole cell's, and is positive where its positive end is on top.", "in_order": [{"state": "the surface before the step", "is": "a minimum", "lengths_Å": {"O79–H80": 0.96}, "stiff_vibrations_per_cm": [3835], "bonded_neighbours_Å": {"O79": "H80 0.96, Si53 1.66", "H80": "O79 0.96"}, "loewdin_charges_e": {"O79": -0.74, "H80": 0.43, "mean of all atoms": 0.04}, "gap_eV": {"r²SCAN+rVV10": 1.48, "HSE06-D3(BJ)": 1.89}, "band_edges_from_the_vacuum_eV": {"r²SCAN+rVV10": {"highest_filled": -4.72, "lowest_empty": -3.24}, "HSE06-D3(BJ)": {"highest_filled": -4.98, "lowest_empty": -3.09}}, "dipole_e_Å": 0.23}, {"state": "the arriving gas", "is": "a molecule of TiCl₄", "lengths_Å": {"Ti85–Cl87": 2.17}, "bonded_neighbours_Å": {"Ti85": "Cl89 2.17, Cl86 2.17, Cl87 2.17, Cl88 2.17", "Cl87": "Ti85 2.17"}, "loewdin_charges_e": {"Ti85": 1.13, "Cl87": -0.24, "mean of all atoms": 0.03}, "homo_lumo_gap_eV": {"r²SCAN+rVV10": 4.07, "HSE06-D3(BJ)": 5.11}}, {"state": "the adsorbed complex", "is": "a minimum off the path, the lowest that was found with the gas whole, which may lie at another site", "energy_eV": -0.86, "lengths_Å": {"Ti85–Cl87": 2.23, "Ti85–O79": 2.18, "Ti85–H80": 2.67}, "stiff_vibrations_per_cm": [3710], "bonded_neighbours_Å": {"O79": "H80 0.97, Si53 1.72, Ti85 2.18", "H80": "O79 0.97", "Ti85": "O79 2.18, Cl88 2.20, Cl86 2.22, Cl89 2.23, Cl87 2.23", "Cl87": "Ti85 2.23"}, "loewdin_charges_e": {"O79": -0.71, "H80": 0.43, "Ti85": 1.17, "Cl87": -0.29, "mean of all atoms": 0.03}, "gap_eV": {"r²SCAN+rVV10": 0.56, "HSE06-D3(BJ)": 1.23}, "dipole_e_Å": -0.21}, {"state": "the path's start", "is": "a minimum", "energy_eV": -0.82, "lengths_Å": {"H80–Cl87": 2.5, "Ti85–O79": 2.19, "O79–H80": 0.97, "Ti85–Cl87": 2.23}}, {"state": "the saddle", "is": "a saddle", "energy_eV": -0.28, "lengths_Å": {"H80–Cl87": 1.55, "Ti85–O79": 1.88, "O79–H80": 1.21, "Ti85–Cl87": 2.91}, "angles_deg": {"O79–H80–Cl87": 153, "Ti85–Cl87–H80": 51, "H80–O79–Ti85": 92, "Cl87–Ti85–O79": 64}, "imaginary_wavenumber_per_cm": 524, "stiff_vibrations_per_cm": [1353], "bonded_neighbours_Å": {"O79": "H80 1.21, Si53 1.72, Ti85 1.88", "H80": "O79 1.21, Cl87 1.55", "Ti85": "O79 1.88, Cl86 2.18, Cl88 2.18, Cl89 2.20, Cl87 2.91", "Cl87": "H80 1.55, Ti85 2.91"}, "loewdin_charges_e": {"O79": -0.67, "H80": 0.3, "Ti85": 1.22, "Cl87": -0.39, "mean of all atoms": 0.03}, "gap_eV": {"r²SCAN+rVV10": 0.5, "HSE06-D3(BJ)": 1.12}, "dipole_e_Å": -0.19}, {"state": "the path's end", "is": "a minimum", "energy_eV": -0.64, "lengths_Å": {"H80–Cl87": 1.3, "Ti85–O79": 1.76, "O79–H80": 3.1, "Ti85–Cl87": 3.45}, "stiff_vibrations_per_cm": [2710], "bonded_neighbours_Å": {"O79": "Si53 1.67, Ti85 1.76", "H80": "Cl87 1.30", "Ti85": "O79 1.76, Cl86 2.18, Cl88 2.19, Cl89 2.22", "Cl87": "H80 1.30"}, "loewdin_charges_e": {"O79": -0.65, "H80": 0.26, "Ti85": 1.21, "Cl87": -0.14, "mean of all atoms": 0.03}, "gap_eV": {"r²SCAN+rVV10": 1.16, "HSE06-D3(BJ)": 1.8}, "dipole_e_Å": -0.22}, {"state": "the surface after the step", "is": "a minimum", "lengths_Å": {"Ti85–O79": 1.75}, "bonded_neighbours_Å": {"O79": "Si53 1.67, Ti85 1.75", "Ti85": "O79 1.75, Cl86 2.19, Cl88 2.19, Cl89 2.21"}, "loewdin_charges_e": {"O79": -0.64, "Ti85": 1.22, "mean of all atoms": 0.03}, "gap_eV": {"r²SCAN+rVV10": 1.08, "HSE06-D3(BJ)": 1.71}, "band_edges_from_the_vacuum_eV": {"r²SCAN+rVV10": {"highest_filled": -5.26, "lowest_empty": -4.18}, "HSE06-D3(BJ)": {"highest_filled": -5.48, "lowest_empty": -3.76}}, "dipole_e_Å": -0.14}, {"state": "the leaving gas", "is": "a molecule of HCl", "lengths_Å": {"H80–Cl87": 1.28}, "stiff_vibrations_per_cm": [2971], "bonded_neighbours_Å": {"H80": "Cl87 1.28", "Cl87": "H80 1.28"}, "loewdin_charges_e": {"H80": 0.28, "Cl87": -0.19, "mean of all atoms": 0.05}, "homo_lumo_gap_eV": {"r²SCAN+rVV10": 7.77, "HSE06-D3(BJ)": 8.29}}]}, "structures": {"about": "Positions in Å of the reacting groups and the atoms that hold them, with the vacuum along +z. The slab is periodic in its plane, so two bonded atoms may be printed a cell apart. The minima and saddles are r²SCAN+rVV10's.", "the path's start": "Si53 10.48 6.05 15.07; O79 10.77 5.44 16.65; H80 10.21 4.68 16.90; Ti85 12.01 5.98 18.37; Cl86 11.14 7.99 18.10; Cl87 10.84 4.33 19.29; Cl88 13.26 6.42 20.13; Cl89 13.69 5.50 16.97", "the saddle": "Si53 10.48 6.06 15.05; O79 10.78 5.47 16.63; H80 10.86 4.29 16.83; Ti85 11.55 5.88 18.30; Cl86 11.30 8.04 18.16; Cl87 11.25 3.05 17.68; Cl88 10.54 5.38 20.16; Cl89 13.73 5.59 18.33", "the path's end": "Si53 10.49 6.13 15.10; O79 10.83 5.87 16.71; H80 9.95 2.92 17.10; Ti85 11.58 6.11 18.28; Cl86 11.54 8.25 18.66; Cl87 11.24 2.84 17.24; Cl88 10.44 5.12 19.87; Cl89 13.70 5.44 18.14"}, "run_times": ["search for the step's paths with the learned potential PET-MAD and D3(BJ) (89 atoms): 2,341 s on 16 vCPUs (AMD EPYC).", "first guesses at the step's saddles with the learned potential PET-MAD and D3(BJ) (89 atoms): 184 s on 16 vCPUs (Intel Xeon).", "searches for saddles and their ends with a learned potential, and not DFT, 3 runs (89 atoms): 16 to 125 s each on one shared H100.", "turning groups about their bonds, with no energies: 2 s on 4 vCPUs (AMD EPYC).", "relaxations with a learned potential, and not DFT, 2 runs (87 to 89 atoms): 18 to 24 s each on one shared H100.", "checks of the proposed structures with the learned potential PET-MAD and D3(BJ), 2 runs (89 atoms): 19 to 283 s each on 8 vCPUs (AMD EPYC).", "r²SCAN+rVV10 relaxation in our DFT code, with the learned potential PET-MAD choosing the steps, 10 runs (84 to 89 atoms): 49 to 250 s each on 16 vCPUs (AMD EPYC, Intel Xeon).", "r²SCAN+rVV10 single point in our DFT code, with a search for lower electronic states, 13 runs (84 to 89 atoms): 115 to 420 s each on 16 vCPUs (AMD EPYC, AMD EPYC 9755, Intel Xeon).", "r²SCAN+rVV10 relaxation of a molecule in our DFT code, with the learned potential PET-MAD choosing the steps, 2 runs (2 to 5 atoms): 19 s each on 8 vCPUs (AMD EPYC).", "r²SCAN+rVV10 single point of a molecule in our DFT code, with a search for lower electronic states, 2 runs (2 to 5 atoms): 23 to 27 s each on 8 vCPUs (AMD EPYC, AMD EPYC 9755).", "r²SCAN+rVV10 search for saddles and their ends in our DFT code, with the learned potential PET-MAD choosing the steps (89 atoms): 1,406 s on 16 vCPUs (AMD EPYC).", "search for the lowest product with the learned potential PET-MAD and D3(BJ) (89 atoms): 289 s on 16 vCPUs (AMD EPYC).", "rev-vdW-DF2 single point in our DFT code, with a search for lower electronic states, 2 runs (84 to 87 atoms): 106 to 135 s each on 16 vCPUs (AMD EPYC, Intel Xeon).", "RPBE single point in our DFT code, with a search for lower electronic states, 2 runs (84 to 87 atoms): 85 to 249 s each on 16 vCPUs (Intel Xeon).", "HSE06-D3(BJ) single point in our DFT code, with a search for lower electronic states (87 atoms): 509 s on 16 vCPUs (AMD EPYC).", "rev-vdW-DF2 single point of a molecule in our DFT code, with a search for lower electronic states, 2 runs (2 to 5 atoms): 14 to 17 s each on 8 vCPUs (AMD EPYC, AMD EPYC 9755).", "RPBE single point of a molecule in our DFT code, with a search for lower electronic states, 2 runs (2 to 5 atoms): 6 to 7 s each on 8 vCPUs (AMD EPYC, AMD EPYC 9755).", "HSE06-D3(BJ) single point of a molecule in our DFT code, with a search for lower electronic states, 2 runs (2 to 5 atoms): 13 to 30 s each on 8 vCPUs (AMD EPYC, AMD EPYC 9755).", "HSE06-D3(BJ) single point in our DFT code, with a search for lower electronic states (84 atoms): 22 s on one H200.", "rev-vdW-DF2 single points on 4 structures in our DFT code, with a search for lower electronic states (89 atoms): 811 s on 16 vCPUs (Intel Xeon).", "RPBE single points on 4 structures in our DFT code, with a search for lower electronic states (89 atoms): 318 s on 16 vCPUs (AMD EPYC).", "HSE06-D3(BJ) single points on 4 structures in our DFT code, with a search for lower electronic states (89 atoms): 107 s on one H100.", "r²SCAN+rVV10 force constants by finite differences in our DFT code, 5 runs (84 to 89 atoms): 318 to 1,984 s each on 16 vCPUs (AMD EPYC, Intel Xeon).", "r²SCAN+rVV10 force constants by finite differences in our DFT code, 2 runs (2 to 5 atoms): 37 to 121 s each on 8 vCPUs (AMD EPYC, AMD EPYC 9755).", "single points of a molecule or a capped cluster in HSE06-D3(BJ), ωB97M-V, r²SCAN+rVV10, in a triple-zeta basis, in our DFT code, 7 runs (2 to 11 atoms): 4 to 18 s each on 8 vCPUs (AMD EPYC, AMD EPYC 9755).", "CCSD(T) of a molecule or a capped cluster in a triple-zeta basis, with MP2 in a quadruple-zeta one, in our DFT code, 2 runs (2 to 6 atoms): 4 to 11 s each on 8 vCPUs (AMD EPYC 9755, Intel Xeon).", "CCSD(T) of a molecule or a capped cluster in a triple-zeta basis, with MP2 in a quadruple-zeta one, in our DFT code, 5 runs (5 to 11 atoms): 22 to 46 s each on 16 vCPUs (AMD EPYC, Intel Xeon)."]}